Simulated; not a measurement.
{"fragment": "H", "formula": "H", "covered_by": "(Cp)*, 3 in the cell, or 1.6 a nm²", "abbreviations": {"Cp": "cyclopentadienyl, C5H5"}, "face": "Ir(211)", "about": "Part of a network of reactions for the thermal atomic layer deposition of Ir on itself. The slab was cut from the crystal at rev-vdW-DF2's lattice (a = 3.859 Å), and is 8.5 Å thick, with its lowest 50% of atoms held. It has (111) terraces three atoms wide, between (100) steps. In rev-vdW-DF2's tests of this slab with Cl, CO and an adatom, a finer k-mesh than the energies' moved an energy of adsorption by up to 0.008 eV (0.4%), a wider cell (where the site was the same) by 0.009 eV (0.5%), and more held layers by 0.02 eV (1.2%), where the percentages are of those energies' mean size.", "method": "Plane-wave PAW DFT in our DFT code. rev-vdW-DF2 made the structures and vibrations, from starts that learned potentials proposed, and r²SCAN+rVV10, optB88-vdW and RPBE are single points on those structures. optB88-vdW is close kin to rev-vdW-DF2, so their agreement shows little. RPBE has no dispersion, so it binds large fragments too weakly, to the slab and to each other. A star marks what is adsorbed. Energies are electronic, with no zero-point energy unless they say so. PET-MAD ran with D3 dispersion. The slab is Ir120, with its lowest 60 atoms held, in a cell of 1.82 nm² by 25 Å, with a dipole correction. Its k-mesh is 2×2 shifted for structures and 2×2 shifted for energies, which are extrapolated from a Gaussian smearing of 0.2 eV. Each energy had a search for lower electronic states. rev-vdW-DF2's also tested for a magnet, and the other methods have spin only where it found one. In a bond or a structure the slab's atoms are marked (s) and the layer's (l), and z is from the slab's highest atom under the layer alone. Atoms count as bonded within 1.22 times the sum of their covalent radii plus 0.1 Å, and hollows of different stacking aren't told apart. Wavenumbers are with the slab held still, so by the reduced mass the stretch of a bond to one of its atoms is too low, by up to about half where that atom is much the lighter. The layer is held still too, so the stretch of a heavy atom's bond to one of its light atoms can be several times too low. The layer's copies are spectators, and whatever the equation names is added to them. Every structure has that same count, which stay whole on the slab but are arranged anew, and its energy is taken against the layer alone, as its own search arranged it, which needn't be the lowest way. What is added can squeeze the spectators into the rest of a small cell, which can cost more than on a wide face at this coverage. Only a metal atom that is added, bare or in a complex, may bond to spectators, and not if one of its ligands is their like. Any other bond to one counts as another species, and so as another step. Whether such a layer would form, or last at a process's temperature, isn't tested here.", "the_layer_alone_in_rev-vdW-DF2": {"copies_by_their_bonds": {"C to 1 Ir (×5)": 3}}, "known_errors": ["Against 9 binding energies of H, O and small molecules on Ru, Rh and Ir, derived from measurements, the mean absolute error was 0.33 eV (29% of the mean size) in rev-vdW-DF2, 0.49 (43%) in r²SCAN+rVV10, 0.33 (29%) in optB88-vdW and 0.29 (25%) in RPBE. In rev-vdW-DF2, all of them were too strong. RPBE's error is mostly that of NH₃ and two alkanes, which it binds too weakly or not at all. In rev-vdW-DF2, 7 differences between them of over 0.2 eV (0.61 on average) were 25% off, and 100% had the right sign. So rev-vdW-DF2 missed our pass mark (0.2 eV and 25%, with differences under 50% off and 85% right in sign). Trends between faces are barely tested. No measured case had a halogen, a precursor or a large ligand, or was on Mo or a compound.", "That check is of clean faces. Among spectators only two values were checked, water's binding among O on Ru and CO's barrier to burning among O on Rh (with 0.44 of a layer, against the measured 0.5), and the mean absolute error was 0.18 eV (20% of the mean size) in rev-vdW-DF2, 0.33 (37%) in r²SCAN+rVV10, 0.18 (21%) in optB88-vdW and 0.27 (30%) in RPBE. These are too few for a pass.", "A lower arrangement may exist. A fragment that is no step's reactant has seldom had such a start.", "Of 161 random states and tops on covered faces, a search twice as long from another seed found one lower by over 0.1 eV for 29 (18%), by 1.12 eV at most, and only a higher one for 25. It found one for 1 of the 2 that had none.", "In 14 random cases with no spin in the narrower cells, VASP's r²SCAN+rVV10 gave the saddles' heights over their two ends within 0.008 eV of this program's on average (1.0% of their mean size), and 0.04 eV at worst."], "search": "The learned potential PET-MAD relaxed 66 starts, and then 32 changes to the lowest. Some were set aside, as it bonded to a spectator (5 starts). Another learned potential relaxed the lowest again. DFT relaxed 4 of the proposed structures.", "reaction": "0.5 H2(g) → H*", "its_energy_eV": {"covered": {"rev-vdW-DF2": -0.76, "r²SCAN+rVV10": -0.9, "optB88-vdW": -0.7, "RPBE": -0.63, "range": "0.27 eV, 36% of their mean size (0.20 eV without RPBE)", "signs": "agree"}, "clean": {"rev-vdW-DF2": -0.77, "r²SCAN+rVV10": -0.91, "optB88-vdW": -0.71, "RPBE": -0.65}}, "rise_from_the_clean_face_eV": {"rev-vdW-DF2": 0.01, "r²SCAN+rVV10": 0.02, "optB88-vdW": 0.01, "RPBE": 0.01, "range": "0.01 eV, of values near zero (0.01 eV without RPBE)", "signs": "too near zero to tell"}, "in_rev-vdW-DF2": {"bonded": "H to 2 Ir", "bonded_on_the_clean_face": "H to 2 Ir", "bonds_to_the_slab_Å": {"H1–Ir(s)": [1.79, 1.82]}, "bader_charge_e": -0.17, "work_function_eV": {"the_layer_alone": 4.24, "with_it": 4.26}, "wavenumbers_cm-1": "437 904 1381", "to_the_nearest_spectators_Å": ["H1–H(l) 4.07", "H1–H(l) 4.29", "H1–H(l) 4.76"], "structure_Å": "H1 0.00 0.00 0.97; Ir(s) -0.22 -1.44 -0.12; Ir(s) -0.76 1.21 -0.11; H(l) -2.64 2.88 2.12; H(l) 2.53 3.35 1.84; H(l) -4.35 -1.84 1.55"}, "notes": ["Some of the clean face's values are from a cell of another width."], "run_times": ["a search for a fragment's layers with the learned potential PET-MAD (220 atoms): 7,544 s on 16 vCPUs (AMD EPYC).", "anneals by molecular dynamics, and relaxations with a learned potential, and not DFT (150 atoms): 92 s on one shared H100.", "relaxations with a learned potential, and not DFT, 2 runs (150 to 151 atoms): 2 to 4 s each on one shared H100.", "rev-vdW-DF2 relaxation of a slab in our DFT code, 8 runs (150 to 151 atoms): 312 to 1,380 s each on 16 vCPUs (AMD EPYC, Intel Xeon).", "rev-vdW-DF2 single point on a slab in our DFT code, with a search for lower electronic states, 4 runs (150 to 151 atoms): 77 to 819 s each on 16 vCPUs (AMD EPYC, Intel Xeon).", "a search for a fragment's poses with the learned potential PET-MAD (121 atoms): 80 s on 16 vCPUs (Intel Xeon).", "a search for a fragment's poses among spectators with the learned potential PET-MAD (151 atoms): 386 s on 16 vCPUs (AMD EPYC).", "r²SCAN+rVV10 single point on a slab in our DFT code, with a search for lower electronic states, 2 runs (150 to 151 atoms): 275 to 684 s each on 16 vCPUs (AMD EPYC, Intel Xeon).", "optB88-vdW single point on a slab in our DFT code, with a search for lower electronic states, 2 runs (150 to 151 atoms): 136 to 316 s each on 16 vCPUs (Intel Xeon).", "RPBE single point on a slab in our DFT code, with a search for lower electronic states, 2 runs (150 to 151 atoms): 76 to 83 s each on 16 vCPUs (AMD EPYC).", "rev-vdW-DF2 force constants of an adsorbate by finite differences in our DFT code (151 atoms): 328 s on 16 vCPUs (AMD EPYC)."]}